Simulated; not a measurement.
{"formula": "CeRuAsO", "space_group": "P4/nmm", "property": "plasma frequency and Fermi velocity", "method": {"name": "r²SCAN", "program": "The DFT code and BoltzTraP2 26.3.1", "known_error": "In our tests on 28 metals, its plasma frequencies missed the measured ones by 13% in the median and were mostly too high, most of all in the magnets Fe and FeSn, at 1.7 and 2.6 times the measured."}, "notes": ["BoltzTraP2 interpolated the bands from 918 irreducible k-points. The sums over the Fermi surface are at 300 K, without spin–orbit coupling. The plasma frequency is Drude's, unscreened. All electrons are taken to have one mean free path λ, which isn't calculated. Correlations that make electrons heavier are left out.", "These are the figures of the magnetic order that is given, and can change much with that order.", "Where Ce's 4f states lie at the Fermi level, their correlation can make the real velocity and plasma frequency far lower.", "The remaining notes are on the crystal's structure and ground state.", "r²SCAN leaves the 4f electron of trivalent Ce at the Fermi level, which can make an insulator a metal. A partly filled 4f shell has several states in r²SCAN, and a calculation can end in one that is up to 0.1 eV per atom above the lowest.", "r²SCAN can give a metal moments that are too large, or that the real one lacks, and can choose the wrong order."], "caution": "The crystal's structure or ground state is in some doubt; see the notes after the results.", "values": {"plasma_frequency_eV": 1.83, "rms_fermi_velocity_1e5_m_per_s": 1.78, "resistivity_times_mean_free_path_1e-16_ohm_m2": 41.1, "lowest_plasma_frequency_eV": 0.56, "highest_plasma_frequency_eV": 2.2, "resistivity_times_mean_free_path_along_best_axis_1e-16_ohm_m2": 30.5, "resistivity_times_mean_free_path_along_worst_axis_1e-16_ohm_m2": 133, "spin_polarisation_of_current_percent": -62}, "structure": {"origin_choice": 2, "cell": {"a": 4.09, "c": 8.217}, "sites": [["Ce", "2c", 0.25, 0.25, 0.3565], ["Ru", "2a", 0.75, 0.25, 0], ["As", "2c", 0.25, 0.25, 0.844], ["O", "2b", 0.75, 0.25, 0.5]], "relaxed_in": "r²SCAN", "starting_structure": "a calculated one from the Materials Project"}, "ground_state": {"method": "r²SCAN", "program": "dft", "energy_above_hull_meV_per_atom": 0, "magnetic_order": "ferromagnetic", "kind_of_order_is_decided_in_this_method": false}, "notes_on_the_results": {"notes": ["The plasma frequency is 2.20 eV in the ab plane and 0.56 along c, with a root mean square of 1.83.", "The resistivity times λ is 30.5 × 10⁻¹⁶ Ω m² in the ab plane and 133 along c, with a harmonic mean of 41.1.", "The mean plasma frequency is 0.80 eV for the majority spin and 1.64 eV for the minority spin, which add in squares. In these sums the two spins have 0.58 and 0.11 states per eV and atom, with root-mean-square velocities of 0.85 and 3.97 × 10⁵ m/s. With one relaxation time, the current's spin polarisation is 62%, in favour of the minority spin.", "The remaining notes are on the crystal's structure and ground state.", "The magnetic order is undecided, since the states that were compared may fill their orbitals differently."]}, "run_times": {"this_property": ["r²SCAN single point with band energies, 8 runs (8 atoms, 648 k-points, spin-polarised): from 34 s (bands at 65 k-points) to 57 s (bands at 459 k-points) on 16 vCPUs (AMD EPYC), summing to 5.8 min.", "BoltzTraP2, band interpolation and Boltzmann transport, 4 runs (8 atoms, 16 bands): from 4 s (65 irreducible k-points) to 10 s (918 irreducible k-points) on 4 vCPUs (Intel Xeon), summing to 23 s.", "Together these used 94 vCPU-minutes."]}}